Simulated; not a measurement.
{"formula": "Cs2Au2SnS4", "space_group": "Fddd", "property": "band gap", "method": {"name": "HSE06, without phonons or spin–orbit coupling, but for the values that name the coupling", "program": "dft", "known_error": "In our tests on 150 semiconductors to which it gave 1 to 4 eV, HSE06 missed the measured gap by 0.3 eV on average, and was up to about 1 eV too narrow in ionic ones."}, "notes": ["HSE06's band edges were sought on its k-mesh, at points where the ground state's bands lie at or near their edges, and where its own levels pointed to a narrower gap. So a place that symmetry doesn't fix is usually taken from those bands, and is only rough.", "The change that spin–orbit coupling makes to the gap is from HSE06 made self-consistent with it.", "In our tests on 16 gaps under 4 eV, HSE06 with the coupling was 0.2 eV narrower than measured on average, and it can be 1 eV narrower in an ionic crystal.", "Coordinates of k are in the reciprocal axes of the conventional cell."], "structure": {"origin_choice": 2, "cell": {"a": 6.146, "b": 14.191, "c": 24.404}, "sites": [["Cs", "16g", 0.125, 0.125, 0.3075], ["Au", "16g", 0.125, 0.125, 0.5605], ["Sn", "8a", 0.125, 0.125, 0.125], ["S", "32h", 0.0851, 0.2719, 0.4344]], "relaxed_in": "r²SCAN+rVV10", "starting_structure": "a measured one from the Crystallography Open Database"}, "values": {"band_gap_eV": 2.99, "gap_type": "indirect", "valence_top_at": "near k = (0.58, 0, 0)", "conduction_bottom_at": "Γ", "least_direct_gap_eV": 3.1, "least_direct_gap_at": "Γ", "band_gap_with_spin_orbit_eV": 2.86, "least_direct_gap_with_spin_orbit_eV": 2.93}, "ground_state": {"method": "r²SCAN+rVV10", "program": "dft", "energy_above_hull_meV_per_atom": 0, "band_gap_eV": 2.33, "band_gap_with_spin_orbit_eV": 2.18, "magnetic_order": "none"}, "run_times": {"this_property": ["HSE06 single point with band energies (18 atoms, 24 k-points, bands at 2 k-points): 40 s on 32 vCPUs (AMD EPYC).", "HSE06 single point with band energies (18 atoms, 12 k-points, bands at 2 k-points): 35 s on 16 vCPUs (AMD EPYC).", "HSE06+SOC single point with band energies (18 atoms, 12 k-points, bands at 2 k-points): 2.8 min on 32 vCPUs (AMD EPYC).", "Together these used 2.0 vCPU-hours."]}}